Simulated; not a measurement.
{"formula": "HgIn2Te4", "space_group": "I-42m", "property": "the elastic constants, and the bulk, shear and Young's moduli", "method": {"name": "small strains, starting from the crystal as relaxed in r²SCAN", "program": "our DFT code", "run_in": "r²SCAN", "as_run": ["Our DFT code strained the relaxed crystal, in r²SCAN."], "in_general": "The cell is strained slightly along each independent direction, its atoms are relaxed, and the elastic constants are read from the stresses, in the ground state's own method and magnetic order. The moduli are Hill's means for a dense polycrystal at 0 K. They say how a perfect crystal gives at first, and nothing of when it yields or breaks. Our DFT code, VASP or ABINIT gives the forces and stresses, and our own scripts fit the constants to them. Outside our DFT code they also relax the atoms, and they correct VASP's stress for its cutoff.", "caveats": ["Two orderings of Hg and In have been reported. This is the one in I-42m, and the one in I-4 is calculated apart."]}, "notes": ["Our DFT code strained the relaxed crystal, in r²SCAN."], "structure": {"cell": {"a": 6.269, "c": 12.834}, "sites": [["Hg", "2a", 0, 0, 0], ["In", "4d", 0, 0.5, 0.25], ["Te", "8i", 0.2762, 0.2762, 0.1149]], "relaxed_in": "r²SCAN", "starting_structure": "a guess, made by ordering Hg and In as in a defect stannite, in the cell of an entry of the Crystallography Open Database"}, "values": {"bulk_modulus_in_GPa": 27, "shear_modulus_in_GPa": 14, "Young's_modulus_in_GPa": 36}, "notes_on_the_results": {"notes": ["Elastic constants in GPa (atoms relaxed under strains of about 1%, x along a and y in the plane of a and b): C₁₁ = 39.4, C₁₂ = 25.3, C₁₃ = 18.9, C₃₃ = 36.5, C₄₄ = 17.6, C₆₆ = 24.7.", "A polycrystal, by Hill's mean: bulk modulus 26.7 GPa, shear modulus 14.1 GPa, Young's modulus 35.9 GPa, Poisson's ratio 0.28."]}, "run_times": {"this_calculation": ["Our DFT code, r²SCAN relaxation in a fixed cell for the elastic constants, 4 runs (7 atoms, 200 k-points): from 35 s to 2.1 min (both of those: 5 steps) on 16 vCPUs, summing to 4.7 min.", "Our DFT code, r²SCAN relaxation in a fixed cell for the elastic constants (7 atoms, 200 k-points, 1 step): 34 s on 4 vCPUs (Intel Xeon).", "Together these used 78 vCPU-minutes."]}}